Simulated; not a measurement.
{"formula": "C28H28Br2N4O10Zn", "space_group": "P-1", "property": "effective masses", "method": {"name": "r²SCAN+rVV10 without spin–orbit coupling or phonons, as the bare bands' conductivity masses, averaged over each edge's carriers at 300 K", "program": "The DFT code and BoltzTraP2 26.3.1"}, "notes": ["A carrier's mass is the harmonic mean over directions.", "The distance to the next band is the least at one k-point, among the states within 0.1 eV of the edge.", "A density-of-states mass gives the effective density of states at 300 K, and can lie under the conductivity mass where a band isn't parabolic.", "Values are capped at 50 mₑ. A heavier mass is only rough, and the interpolation's noise can make it far too light.", "Coordinates of k are in the reciprocal axes of the conventional cell.", "The remaining notes are on the crystal's structure and ground state.", "In a crystal of molecules, the gap in r²SCAN+rVV10 was typically 35 to 45% narrower than by G₀W₀ in our tests."], "structure": {"cell": {"a": 7.928, "b": 10.024, "c": 10.257, "alpha": 65.56, "beta": 74.07, "gamma": 81.4}, "sites": [["N", "2i", 0.0272, 0.5849, 0.7529], ["N", "2i", 0.1592, 0.1423, 0.0136], ["H", "2i", 0.0494, 0.7548, 0.8907], ["H", "2i", 0.0182, 0.4647, 0.6287], ["H", "2i", 0.0685, 0.6882, 0.7104], ["H", "2i", 0.0526, 0.8108, 0.2393], ["H", "2i", 0.1093, 0.1512, 0.4723], ["H", "2i", 0.1564, 0.3854, 0.7536], ["H", "2i", 0.1351, 0.7253, 0.1329], ["H", "2i", 0.2214, 0.5432, 0.591], ["H", "2i", 0.3099, 0.9425, 0.2581], ["H", "2i", 0.3793, 0.0516, 0.9149], ["H", "2i", 0.3906, 0.7894, 0.7636], ["H", "2i", 0.461, 0.4032, 0.0239], ["H", "2i", 0.4138, 0.7854, 0.0802], ["H", "2i", 0.4987, 0.7219, 0.3604], ["Zn", "1a", 0, 0, 0], ["C", "2i", 0.0921, 0.2421, 0.0705], ["C", "2i", 0.1101, 0.4889, 0.6777], ["C", "2i", 0.1189, 0.4506, 0.1387], ["C", "2i", 0.1784, 0.0295, 0.6884], ["C", "2i", 0.1958, 0.3392, 0.0759], ["C", "2i", 0.2493, 0.9919, 0.4508], ["C", "2i", 0.2705, 0.9471, 0.5955], ["C", "2i", 0.3332, 0.134, 0.9608], ["C", "2i", 0.3311, 0.9092, 0.3675], ["C", "2i", 0.3753, 0.8222, 0.6526], ["C", "2i", 0.3761, 0.3305, 0.0203], ["C", "2i", 0.4353, 0.7859, 0.425], ["C", "2i", 0.4462, 0.2256, 0.9627], ["C", "2i", 0.4568, 0.7437, 0.5673], ["O", "2i", 0.0911, 0.1464, 0.6289], ["O", "2i", 0.1307, 0.8194, 0.1426], ["O", "2i", 0.1514, 0.1116, 0.3922], ["O", "2i", 0.1889, 0.978, 0.8209], ["O", "2i", 0.1886, 0.57, 0.091], ["Br", "2i", 0.4023, 0.4266, 0.3515]], "relaxed_in": "r²SCAN+rVV10", "starting_structure": "a measured one from the Crystallography Open Database"}, "values": {"electron_mass_mₑ": 9.0, "electron_masses_by_direction_mₑ": {"at 9° from [1−10]": 3.9, "at 8° from [110]": 17, "at 7° from the normal to the ab plane": 49}, "electron_density_of_states_mass_mₑ": 8.1, "effective_density_of_conduction_states_at_300_K_per_cm3": 5.8e+20, "conduction_bottom_at": "zone-boundary point k = (0.5, 0.5, 0)", "distance_to_the_next_conduction_band_eV": 0.05, "hole_mass_mₑ": 6.3, "hole_masses_by_direction_mₑ": {"along a": 2.3, "at 8° from b": 25, "normal to the ab plane": "over 50"}, "hole_density_of_states_mass_mₑ": 6.9, "effective_density_of_valence_states_at_300_K_per_cm3": 4.6e+20, "valence_top_at": "Γ", "distance_to_the_next_valence_band_eV": 0.35}, "ground_state": {"method": "r²SCAN+rVV10", "program": "dft", "energy_above_hull_meV_per_atom": 207, "magnetic_order": "none"}, "notes_on_the_results": {"notes": ["Holes, whose edge lies at Γ: 2.29 mₑ along a, 25.1 at 8° from b and 890 normal to the ab plane, with a harmonic mean of 6.27. Their density-of-states mass, with all bands and valleys, is 6.92 mₑ. At the edge's own wavevector, the next band lies 0.58 eV lower. Among the states within 0.1 eV of the edge, that vertical distance falls to about 0.35 eV.", "The remaining notes are on the crystal's structure and ground state.", "Its volume ends 6% smaller than in the measured structure from which it began. The calculation leaves out thermal and zero-point expansion."], "on_the_method": {"known_error": "We have no test on crystals of molecules or on bands as narrow as its electrons' and holes', whose masses depend strongly on the functional, and whose real carriers often hop as small polarons."}}, "run_times": {"this_property": ["r²SCAN+rVV10 single point with band energies, 5 runs (73 atoms, 18 k-points): from 29 s (bands at 42 k-points) to 2.3 min (bands at 268 k-points) on 16 vCPUs (Intel Xeon), summing to 8.1 min.", "BoltzTraP2, band interpolation and Boltzmann transport (73 atoms, 6 bands, 565 irreducible k-points): 5 s on 4 vCPUs (AMD EPYC).", "Together these used 2.2 vCPU-hours."]}}